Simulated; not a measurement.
{"formula": "LaMnAs2", "space_group": "P4/nmm", "property": "magnetic ground state among collinear orders", "method": {"name": "r²SCAN", "program": "dft", "known_error": "On metals of V to Ni other than oxides and halides in our tests, it told rightly whether a magnet has a net moment or is an antiferromagnet in 82 of 96, made strong magnets' net moments 14% too large on average, and gave moments to 13 of 22 that have no magnetic order. Its competing phases and elements may have used any of our builds. Put on one zero, their energies agreed within 0.13 meV per atom in nine of ten, but about one magnetic run in fifty ended in another state."}, "notes": ["The moments are spins alone, and a site's is that within a sphere whose radius is about 0.4 of its atom's shortest bond.", "Plain r²SCAN's moments in the antiferromagnetic metals that we tested were about right where the measured ones are large, but 1 to 2 μB too high where those are about 2 μB or less. Plain r²SCAN also gives moments, small or large, to many metals that have no magnetic order."], "caution": "Some of these results are doubtful; see the notes after them.", "structure": {"origin_choice": 2, "cell": {"a": 4.064, "c": 10.679}, "sites": [["La", "2c", 0.25, 0.25, 0.2777], ["Mn", "2a", 0.75, 0.25, 0], ["As", "2b", 0.75, 0.25, 0.5], ["As", "2c", 0.25, 0.25, 0.8506]], "relaxed_in": "r²SCAN", "starting_structure": "a calculated one from the Alexandria database"}, "values": {"magnetic_order": "antiferromagnetic", "kind_of_order_is_decided_in_this_method": true, "net_moment_μB_per_formula_unit": 0.0, "site_moments_μB": {"La": [0.04, -0.04], "Mn": [3.78, -3.78]}, "list_of_orders": [{"order": "spins opposed in half of the Mn–Mn pairs at 2.87 Å and all at 10.79 Å", "energy_meV_per_magnetic_atom": -17.2}, {"order": "the ground state's order (spins opposed in half of the Mn–Mn pairs at 2.87 Å and none at 10.79 Å)", "energy_meV_per_magnetic_atom": -14.0}, {"order": "spins opposed in half of the Mn–Mn pairs at 2.87 Å and half at 10.79 Å", "energy_meV_per_magnetic_atom": -7.9}, {"order": "spins opposed in 1/4 of the Mn–Mn pairs at 2.87 Å and all at 10.79 Å", "energy_meV_per_magnetic_atom": -4.1}, {"order": "parallel spins", "energy_meV_per_magnetic_atom": 0}, {"order": "spins opposed in all of the Mn–Mn pairs at 2.87 Å and all at 10.79 Å", "energy_meV_per_magnetic_atom": 32}]}, "ground_state": {"method": "r²SCAN", "program": "dft", "energy_above_hull_meV_per_atom": 96}, "notes_on_the_results": {"notes": ["By their coarse meshes of k-points, the list's energies can be several meV off.", "Spins are opposed in half of the Mn–Mn pairs at 2.87 Å and in half at 4.06 Å. The spins form (100) layers 2.0 Å apart, two up and two down.", "This is the lowest state found from ten collinear starts. The list's distances and energies, per Mn, are from rougher runs with fewer k-points, on the structure relaxed from parallel spins. With the two compared states relaxed and with the full k-points, this state lies 41 meV per Mn below parallel spins. The order that is lowest in the list ends 1.5 meV per Mn above this one. The list leaves out further states, from −2.2 up.", "By our own fit to the orders' energies, the couplings compete. So a non-collinear order, which this search leaves out, may be lower.", "In its magnetic order, a distortion strains the crystal by up to 0.9% and shifts atoms by up to 0.04 Å, which is averaged out in the structure that is given."]}}